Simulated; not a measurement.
{"formula": "Nb3Si2", "space_group": "P4/mbm", "property": "a calculation that gave no result", "of": {"calculation": "a search for hops in a learned potential", "settings": {"ion": "Nb", "by": "vacancy"}}, "method": {"name": "a search for hops in a learned potential, for the crystal as relaxed in r²SCAN", "program": "UPET 0.3.1, and the DFT code"}, "structure": {"cell": {"a": 6.732, "c": 3.502}, "sites": [["Nb", "2a", 0, 0, 0], ["Nb", "4h", 0.1718, 0.6718, 0.5], ["Si", "4g", 0.3729, 0.8729, 0]], "relaxed_in": "r²SCAN", "starting_structure": "a calculated one from the Materials Project"}, "ground_state": {"method": "r²SCAN", "program": "dft", "energy_above_hull_meV_per_atom": 16, "magnetic_order": "none"}, "notes_on_the_results": {"notes": ["No barrier is given for Nb by vacancies, since the lowest path that was found between Nb's own sites needs a hop of 3.05 Å, while Si's lie 2.59 Å from them, so that a cycle of jumps through those, which isn't tried, may be lower. So DFT had no sound path to calculate. The search ran in the learned potential PET-MAD, in a supercell of 60 atoms that repeats every 9.5 Å, with the crystal's lattice held. The vacancy and its saddles were then relaxed again in a cell of 240 atoms (17.1 Å), whose energies are given. The vacancy is lowest at Nb2. It is 0.02 eV higher at Nb1. Energies are counted from the vacancy's lowest form. The vacancy's lowest hops are one from Nb2 to Nb1, of 3.05 Å, with its saddle at 2.68 eV; one from Nb1 to Nb1, of 3.50 Å along c, at 3.28 eV. Of 5 candidate hops, 2 were followed to a saddle. The search dropped 2 of the 5 beforehand, for lying over about 5 eV halfway or for sliding to another resting place. As the potential relaxes them, without DFT, the hops that it followed to a saddle cross the crystal in all three directions at 2.68 eV, which fails a check and may be far off. That figure doesn't count as a value. Every barrier, place, length and energy here, but the perfect crystal's, comes from structures that the learned potential relaxed and DFT didn't. Within one search, any second potential only recalculates the energies, with no atom moved, and its figures aren't given here."]}, "run_times": {"this_calculation": ["The learned potential PET-MAD, relaxations and nudged elastic bands for a vacancy's hops, then single points of the smaller cell in PET-OMat (59 atoms, at least 2 paths, minima and saddles relaxed again with 239 atoms): 2.5 min on 16 vCPUs (AMD EPYC)."]}}